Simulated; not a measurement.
{"formula": "Zr4MnCu", "space_group": "P4/mcc", "property": "Bader charges", "method": {"name": "r²SCAN, with Bader's analysis of the density", "program": "our DFT code", "known_error": "In our tests on over 100 crystals, our DFT code's and VASP's mean charges of an element differed by 0.01 e in the median, and by about 0.3 e at most, in perchlorates, where our DFT code's match a calculation with all the electrons."}, "notes": ["A Bader charge is not an oxidation state: in a salt it's usually smaller, and in an alloy it also counts how the atoms share the space.", "Our own script averages the atoms' charges, and gives any maximum of the density on a bond between two like atoms of a non-metal or metalloid to those atoms.", "Electrons between the atoms, as in an electride, count as an atom's unless the density has a maximum there.", "The remaining notes are on the crystal's structure and ground state.", "r²SCAN can give a metal moments that are too large, or that the real one lacks, and can choose the wrong order."], "values": {"mean_charges_e": {"Zr": 0.67, "Mn": -1.3, "Cu": -1.37}, "mean_basin_volumes_Å3": {"Zr": 19.4, "Mn": 20.1, "Cu": 19.2}}, "structure": {"cell": {"a": 6.725, "c": 5.167}, "sites": [["Zr", "8m", 0.1601, 0.3414, 0], ["Mn", "2a", 0, 0, 0.25], ["Cu", "2c", 0.5, 0.5, 0.25]], "relaxed_in": "r²SCAN", "starting_structure": "a calculated one from the Alexandria database"}, "ground_state": {"method": "r²SCAN", "program": "our DFT code", "energy_above_hull_meV_per_atom": 53, "magnetic_order": "antiferromagnetic"}, "run_times": {"this_property": ["Our DFT code, r²SCAN single point with Bader charges (24 atoms, 192 k-points, spin-polarised): 65 s on 16 vCPUs (AMD EPYC)."]}}